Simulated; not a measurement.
{"kind": "a ferroelectric domain wall's energy and its barrier to moving", "material": "AlN", "phase": "wurtzite (P6₃mc), whose non-polar parent has flat hexagonal layers. That phase is assumed, and needn't be the stable one, nor switch in practice", "condition": "a bulk crystal strained across its polar axis, by −4% in both directions, with c relaxed, as in a film", "wall": "180° wall on (31-40), an IDB* with a kink every 3½ cells, whose step moves those kinks", "method": "Plane-wave PAW DFT at 0 K, with no applied field and no zero-point energy, in our DFT code, whose builds are named with the runs below. The main method is r²SCAN+rVV10, on whose forces the structures were relaxed. The periodic cell has 140 sites and two walls, and is 25 Å long. Its first two vectors are the single domain's, and its third was free, under that domain's own stress, so that the energies are enthalpies. The two domains were joined at a plane and relaxed, from 3 starts. The learned potential PET-MAD then relaxed 15 shaken or shifted copies of one wall, and found no other low form that passed our tests. The step is a climbing elastic band of 7 images, on which one wall moves by 0.72 Å to its next like place, everywhere at once. PET-MAD relaxed 4 starting paths, and DFT 2 of them, with steps that the potential proposed. All that was done again in r²SCAN and PBEsol, each from its own relaxed crystal. The values in LDA and HSE06 are single points on the main method's structures, stretched to each one's own lattice, which tend to agree better than separate relaxations would. Our DFT code's energies are on a 4×2×1 k-mesh through Γ, where the relaxations had it shifted, at a cutoff of 540 eV (510 in HSE06). Its search for lower electronic states was on for each of those points, which were closed shells, without spin. A real wall moves far more easily, by small nuclei and with the help of heat.", "numerical_checks": "In a few early wurtzites and PbTiO₃, VASP's wall energies and barriers on the same structures lay within 3% of these. In 19 walls a search three times as wide changed no energy by over 0.1%, and lowered no barrier by over 3.4 mJ/m² (7%). In short cells of 17 wurtzites and PbTiO₃ the RPA's wall energies lay 3 to 14% over r²SCAN's, and its barriers within 9%. In AgI, CuI and CuBr its energies were 25 to 290% higher, and its barriers up to 41%. In nine fluorites its energies lay within 3%, but for the Pbca wall's, which were about 10 mJ/m² (35 to 71%) lower, and its barriers were up to 54% higher. In longer cells GaN's values moved by under 1%, and the energy and barrier of PbTiO₃'s 90° wall by 1.5 and 11%.", "series": ["The 180° wall on (31-40), an IDB* with a kink every 3½ cells, whose step moves those kinks, in bulk AlN that is strained across its polar axis, changing the biaxial strain"], "lab_check": "No measured barrier or binding energy was found, nor any directly measured wall energy, so those are unchecked. The main method met five of six marks on walls' structure and gap, which were set beforehand. At GaN's (10-10) wall one domain's Ga layers lie 7.5 pm along c from the other's N layers, against a measured 8 ± 1 (7% less), and the wall expands by 4.7 pm, against 0 ± 4, which is the miss (1.7% of the planes' spacing; Labat et al., doi:10.1021/acsnano.5b03857). That plane is lower than (11-20), as is seen. The gap there is unchanged within 0.4%, where luminescence suggests a fall of 0.55% (arXiv:1607.04036). That met its mark only barely, so small changes of a gap shouldn't be trusted. In GaN with 31% Sc, the steps between facing columns are 2% larger for the metals, and 15% smaller for N, than those imaged in a film that its authors modelled at that share (arXiv:2312.08645).", "wall_energy_mJ_per_m2": {"r²SCAN+rVV10": 340.1, "r²SCAN": 322.2, "PBEsol": 337.9, "LDA": 355.8, "HSE06": 328.1}, "barrier_to_one_step_mJ_per_m2": {"r²SCAN+rVV10": 224.8, "r²SCAN": 223.1, "PBEsol": 209.0, "LDA": 221.0, "HSE06": 221.8}, "agreement": "The methods agree on the sign of the wall's energy, and span 9% of the largest value. The methods agree on the sign of the barrier, and span 7% of the largest value.", "frame": "The wall lies in the xy plane, with the domain A above it and B below, and a step moves it upwards, so that B grows. From the non-polar parent, A's cations are shifted against its anions towards +x, and B's towards −x, and at a 90° wall both towards +z as well. A row is a line of atoms along x.", "in_r²SCAN+rVV10": {"single_domain": {"lattice_Å": {"a": 2.98, "c": 5.075}, "tensile_stress_GPa": {"a": -22.9, "c": 0.0}, "change_of_polarisation_as_the_wall_passes_by_Berry_phases_µC_per_cm2": 310.0}, "expansion_across_the_wall_pm": 2, "offset_of_A's_cation_lattice_from_B's_along_x_and_y_pm": [75, 0], "rows_across_the_wall": {"columns": "element, height above the wall (Å), shift along x (Å) from the middle of its three anions in the basal plane and the two along c", "rows": ["Al -5.8 -0.656", "Al -5.6 -0.656", "Al -5.1 -0.655", "Al -4.9 -0.654", "Al -4.4 -0.659", "Al -4.2 -0.653", "Al -3.7 -0.661", "Al -3.5 -0.656", "Al -3.0 -0.659", "Al -2.7 -0.662", "Al -2.3 -0.665", "Al -2.0 -0.664", "Al -1.6 -0.538", "Al -1.3 -0.666", "Al -0.8 -0.540", "Al -0.6 -0.540", "Al -0.1 -0.542", "Al 0.1 0.542", "Al 0.6 0.540", "Al 0.8 0.539", "Al 1.3 0.666", "Al 1.6 0.538", "Al 2.0 0.664", "Al 2.3 0.665", "Al 2.7 0.662", "Al 3.0 0.659", "Al 3.5 0.656", "Al 3.7 0.661", "Al 4.2 0.653", "Al 4.4 0.659", "Al 4.9 0.654", "Al 5.1 0.656", "Al 5.6 0.656", "Al 5.8 0.655", "Al 6.3 0.656"]}, "bonds_and_charges": {"about": "An ion's neighbours are the counter-ions within 1.27 times the mean of its three shortest bonds.", "in_a_domain": {"Al": {"ions_by_number_of_neighbours": {"4": 2}, "shortest_mean_longest_bond_Å": [1.841, 1.851, 1.882], "least_and_most_Bader_charge": [2.5, 2.5]}, "N": {"least_and_most_Bader_charge": [-2.5, -2.5]}}, "within_2.9_Å_of_the_wall": {"Al": {"ions_by_number_of_neighbours": {"4": 16}, "shortest_mean_longest_bond_Å": [1.803, 1.84, 1.896], "least_and_most_Bader_charge": [2.51, 2.51]}, "N": {"least_and_most_Bader_charge": [-2.52, -2.5]}}, "the_same_at_the_top_of_the_step": {"Al": {"ions_by_number_of_neighbours": {"3": 1, "4": 15}, "shortest_mean_longest_bond_Å": [1.783, 1.838, 1.938], "least_and_most_Bader_charge": [2.49, 2.52]}, "N": {"least_and_most_Bader_charge": [-2.52, -2.48]}}}, "step": {"wall's_area_in_the_cell_Å2": 54.5, "images'_energies_meV": [0, 309, 675, 765, 604, 765, 671, 310, 0], "share_of_the_step's_dipole_by_formal_charges": [0.0, 0.12, 0.24, 0.32, 0.5, 0.68, 0.77, 0.88, 1.0], "furthest_move": "Al, by 0.74 Å", "order": "The cell's 2 moving rows go one after another.", "field_that_would_tilt_every_image_below_the_start_to_first_order_MV_per_cm": 38.0}}, "in_r²SCAN": {"lattice_Å": {"a": 2.983, "c": 5.08}, "tensile_stress_GPa": {"a": -22.9, "c": 0.0}, "change_of_polarisation_as_the_wall_passes_by_Berry_phases_µC_per_cm2": 309.0}, "in_PBEsol": {"lattice_Å": {"a": 2.988, "c": 5.093}, "tensile_stress_GPa": {"a": -21.1, "c": 0.0}, "change_of_polarisation_as_the_wall_passes_by_Berry_phases_µC_per_cm2": 308.6}, "band_edges": {"about": "On the k-mesh, with the potentials lined up in the middles of the domains.", "r²SCAN+rVV10": {"gap_of_a_single_domain_eV": 5.343, "gap_of_the_cell_with_walls_eV": 5.372, "shifts_of_its_valence_and_conduction_edges_eV": [-0.05, -0.02]}, "HSE06": {"gap_of_a_single_domain_eV": 6.108, "gap_of_the_cell_with_walls_eV": 6.141, "shifts_of_its_valence_and_conduction_edges_eV": [-0.05, -0.01]}}, "structure_in_r²SCAN+rVV10": {"about": "The atoms within 5.5 Å of the plane where the domains were joined, in Å.", "cell": [[5.075, 0.0, 0.0], [0.0, 10.743, 0.0], [0.0, 6.188, 25.098]], "atoms": ["Al 2.085 4.872 -5.144", "N 0.203 4.871 -5.145", "Al -0.451 0.326 -4.899", "N 2.740 0.327 -4.898", "Al 2.083 1.982 -4.431", "N 0.203 1.982 -4.430", "Al -0.451 8.174 -4.183", "N 2.740 8.174 -4.183", "Al 2.081 -0.917 -3.713", "N 0.202 -0.916 -3.710", "Al -0.453 5.282 -3.475", "N 2.740 5.280 -3.473", "Al 2.083 6.931 -2.995", "N 0.202 6.932 -2.991", "Al -0.456 2.390 -2.756", "N 2.748 2.397 -2.760", "Al 2.079 4.040 -2.277", "N 0.209 4.036 -2.283", "Al -0.459 -0.501 -2.033", "N 2.753 -0.503 -2.040", "Al 2.091 1.142 -1.612", "N 0.195 1.140 -1.608", "Al -0.460 7.354 -1.314", "N 2.753 7.350 -1.321", "Al 2.092 8.992 -0.886", "N 0.197 8.992 -0.885", "Al -0.450 4.492 -0.640", "N 2.738 4.484 -0.638", "Al 2.088 6.098 -0.164", "N 0.202 6.106 -0.162", "Al 0.291 1.575 0.164", "N 2.178 1.567 0.162", "Al 2.829 3.181 0.638", "N -0.358 3.189 0.637", "Al 0.287 9.424 0.887", "N 2.182 9.423 0.886", "Al 2.839 0.319 1.314", "N -0.373 0.323 1.321", "Al 0.288 6.532 1.612", "N 2.184 6.534 1.608", "Al 2.838 8.175 2.034", "N -0.374 8.176 2.042", "Al 0.300 3.634 2.276", "N 2.170 3.637 2.282", "Al 2.836 5.284 2.755", "N -0.369 5.277 2.759", "Al 0.296 0.742 2.995", "N 2.178 0.741 2.991", "Al 2.832 2.391 3.473", "N -0.361 2.393 3.471", "Al 0.298 8.590 3.715", "N 2.177 8.589 3.712", "Al 2.830 10.242 4.184", "N -0.361 10.242 4.184", "Al 0.297 5.692 4.430", "N 2.177 5.692 4.429", "Al 2.831 7.347 4.901", "N -0.361 7.346 4.900", "Al 0.295 2.801 5.142", "N 2.176 2.802 5.143"]}, "run_times": ["r²SCAN+rVV10 relaxation of the unit cell in our DFT code, with starts or steps proposed by the learned potential PET-MAD, and its Berry phases, 2 runs (4 atoms): 26 to 31 s each on 8 vCPUs (AMD EPYC).", "r²SCAN+rVV10 relaxations and elastic bands of a clean wall in our DFT code, with starts or steps proposed by the learned potential PET-MAD (140 atoms): 1,291 s on 8 vCPUs (AMD EPYC).", "r²SCAN+rVV10 single points in our DFT code, with a search for lower electronic states (140 atoms): 107 s on 8 vCPUs (AMD EPYC).", "LDA relaxation of the unit cell in our DFT code, with starts or steps proposed by the learned potential PET-MAD, and its Berry phases, 2 runs (4 atoms): 17 to 21 s each on 8 vCPUs (AMD EPYC).", "LDA single points in our DFT code, with a search for lower electronic states (140 atoms): 68 s on 8 vCPUs (AMD EPYC).", "HSE06 relaxation of the unit cell in our DFT code, with starts or steps proposed by the learned potential PET-MAD, 2 runs (4 atoms): 19 to 24 s each on 8 vCPUs (AMD EPYC).", "HSE06 single points in our DFT code, with a search for lower electronic states (140 atoms): 38 s on one H200.", "r²SCAN relaxation of the unit cell in our DFT code, with starts or steps proposed by the learned potential PET-MAD, and its Berry phases, 2 runs (4 atoms): 22 to 45 s each on 8 vCPUs (AMD EPYC).", "r²SCAN relaxations and elastic bands of a clean wall in our DFT code, with starts or steps proposed by the learned potential PET-MAD (140 atoms): 1,295 s on 8 vCPUs (AMD EPYC).", "r²SCAN single points in our DFT code, with a search for lower electronic states (140 atoms): 93 s on 8 vCPUs (AMD EPYC).", "PBEsol relaxation of the unit cell in our DFT code, with starts or steps proposed by the learned potential PET-MAD, and its Berry phases, 2 runs (4 atoms): 20 to 46 s each on 8 vCPUs (AMD EPYC).", "PBEsol relaxations and elastic bands of a clean wall in our DFT code, with starts or steps proposed by the learned potential PET-MAD (140 atoms): 1,008 s on 8 vCPUs (AMD EPYC).", "PBEsol single points in our DFT code, with a search for lower electronic states (140 atoms): 63 s on 8 vCPUs (AMD EPYC)."]}